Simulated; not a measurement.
{"material": "amorphous W₅₅P₂₄Si₂₁", "nominal_atomic_percent": {"P": 24.0, "Si": 21.0, "W": 55.0}, "how_its_cells_were_made": "The learned potential PET-MAD-S 1.6 cooled 6 melts of about 100 atoms (starting temperature 2600 to 2700 K) at 28 to 30 K/ps, with its pressure corrected to DFT's, to 45% of their starting temperature, and then to 300 K in a few ps. VASP, in r²SCAN at one k-point, without spin, then relaxed each glass's atoms and volume at 0 K. So fast a quench leaves more disorder than a real glass has, and the composition may really crystallise or unmix.", "cell": "Number 2 of 5. One cell's values scatter about the glass's.", "atoms_in_the_cell": {"P": 24, "Si": 21, "W": 55}, "structure": {"method": "A learned potential's quench, relaxed in r²SCAN by VASP.", "cubic_cell_side_angstrom": 11.517, "positions_angstrom": {"P": [[0.47, 5.84, 4.08], [10.5, 7.11, 11.45], [4.96, 6.73, 2.09], [1.07, 2.19, 8.77], [1.6, 2.28, 1.77], [10.92, 2.0, 2.4], [6.56, 1.34, 5.13], [2.13, 7.69, 1.41], [1.16, 11.07, 0.08], [2.91, 11.09, 3.6], [3.04, 3.97, 6.96], [5.64, 10.68, 7.04], [8.96, 2.26, 6.93], [10.25, 0.16, 4.94], [11.46, 10.71, 7.27], [8.57, 3.93, 2.86], [6.52, 3.88, 7.93], [10.98, 3.99, 10.94], [11.01, 11.43, 2.9], [7.73, 0.07, 2.65], [3.78, 7.69, 10.09], [9.23, 10.11, 9.86], [2.3, 4.35, 1.39], [2.02, 1.71, 5.26]], "Si": [[9.69, 0.95, 11.0], [7.56, 0.77, 9.85], [4.59, 4.51, 4.17], [6.2, 9.37, 4.17], [3.72, 2.11, 11.3], [1.53, 4.91, 10.8], [8.48, 2.93, 10.63], [3.93, 7.61, 6.85], [8.95, 9.27, 6.73], [5.34, 10.44, 1.09], [2.91, 0.04, 6.93], [1.57, 9.54, 9.23], [8.83, 7.12, 2.16], [0.88, 6.79, 8.25], [5.05, 5.04, 10.31], [7.39, 6.1, 5.72], [11.26, 3.96, 5.35], [11.05, 8.78, 4.38], [4.36, 1.62, 8.27], [6.98, 3.71, 0.73], [2.35, 8.32, 4.34]], "W": [[6.87, 5.61, 3.23], [2.74, 6.07, 3.1], [3.04, 9.5, 11.39], [1.22, 7.43, 10.74], [3.54, 2.25, 3.26], [7.99, 10.95, 5.11], [3.95, 8.97, 2.57], [3.14, 0.3, 1.29], [6.7, 6.25, 0.38], [11.39, 7.3, 2.14], [4.46, 2.43, 5.69], [3.08, 3.47, 9.38], [5.85, 7.03, 8.88], [9.18, 0.01, 7.86], [11.46, 0.08, 9.49], [5.21, 11.44, 10.24], [10.72, 9.53, 0.1], [9.47, 9.6, 2.46], [2.63, 0.33, 9.56], [5.28, 0.16, 3.5], [8.65, 1.96, 1.54], [4.07, 9.84, 5.45], [6.34, 8.37, 6.59], [1.07, 10.81, 5.11], [2.11, 6.19, 5.88], [10.81, 8.75, 8.59], [10.82, 6.92, 6.27], [10.42, 5.79, 9.41], [5.82, 1.38, 0.98], [4.99, 5.3, 6.63], [5.02, 7.01, 4.56], [3.13, 5.91, 8.72], [8.44, 7.15, 7.87], [0.7, 4.38, 7.54], [5.9, 2.71, 10.08], [6.3, 2.84, 3.15], [6.75, 8.41, 1.87], [4.73, 4.43, 1.42], [7.03, 9.82, 8.84], [5.8, 8.75, 10.84], [8.43, 7.78, 10.45], [10.27, 2.81, 8.91], [7.85, 10.65, 0.34], [9.57, 5.6, 4.16], [1.08, 9.81, 2.34], [4.01, 9.52, 8.47], [9.16, 5.12, 0.68], [11.39, 1.62, 6.57], [8.41, 8.11, 4.51], [9.51, 2.43, 4.45], [1.61, 8.76, 6.69], [7.27, 3.63, 5.63], [9.3, 4.78, 7.01], [7.82, 5.07, 9.58], [6.69, 1.22, 7.53]]}}, "density": {"method": "The volume that VASP's r²SCAN gave after the learned potential's quench.", "known_error": "Against 31 measured amorphous metals it was 3% high on average, and its root-mean-square error in a change was 9%.", "g_per_cm3": 12.4}, "resistivity": {"method": "Calculated by the Kubo–Greenwood formula, in r²SCAN without spin, by our plane-wave PAW DFT code, at 500 eV on a shifted 3×3×3 mesh. The formula's delta function is broadened to a half-width of 0.1 eV at 1/e of its height. The conductivity is averaged over the axes. The structure is VASP's relaxed one, with no thermal motion, so the temperature enters only by the Fermi function. Spin–orbit coupling, localisation beyond the cell, and a real sample's impurities, voids and surfaces are left out.", "known_error": "It narrowly missed our bar on 93 measured amorphous metals with under 40% of Mn, Fe and Co. It was about 10% low on average, and the root-mean-square error of the logarithm was 26% (32% among films), against 53% for one constant. By a split made afterwards, the 71 that are based on transition metals give 21% against 28%, with 83% of clearly different pairs in the right order, where our bar is 85%. All ten that measure over 300 µΩ cm came out at 0.4 to 0.7 of that. Only one of the 93 held nitrogen, and none was a boride or phosphide of an early transition metal.", "cautions": ["Some of these results are doubtful; see the notes after them."], "at_300_k_microohm_cm": 227.0, "at_other_broadenings_microohm_cm": {"0.05 eV": 261.0, "0.2 eV": 213.0, "0.4 eV": 195.0}, "notes_on_the_results": {"cautions": ["In this cell, the program found no broadening at which the conductivity is level at 300 K.", "The ten checked alloys that were calculated at over 200 µΩ cm came out at 0.5 to 1.4 of their measured values, and mostly too low."]}}, "density_of_states": {"method": "Our sums over the same levels, in r²SCAN without spin, by our plane-wave PAW DFT code, each broadened by exp(−x²/s²) with s = 0.15 eV, and counting both spins.", "known_error": "It wasn't checked against measurements. A measured Sommerfeld coefficient is larger than the bare one, by the electrons' coupling to vibrations and spins.", "at_the_fermi_level_per_ev_and_atom": 0.47}, "run_times": ["r²SCAN ground state and Kubo–Greenwood sums in our DFT code (100 atoms): 176 s on 16 vCPUs (AMD EPYC)."]}